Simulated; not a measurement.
{"material": "amorphous SiO₂/largely crystalline HfO₂ with an oxide layer of 75% Tb and 25% Ca", "family": "dipole layers between amorphous silica and largely crystalline hafnia", "design": {"dopant": "Tb", "codopant": "Ca", "share": 25}, "added_cations_1e14_per_cm2": {"Ca": 1.81, "Tb": 5.44}, "method": "Learned potentials made this structure. NEP89 quenched the two films, and PET-MAD relaxed them, and then, with every mass set to 25 u, melted the middle of the stack at 5000 K, held it at 3200 K for 4.5 ps, cooled it to 1400 K in 9 ps and then to 100 K, and relaxed it. r²SCAN in our DFT code at 500 eV (PAW, Γ point, dipole correction) then relaxed it for up to 12 steps, towards 0.12 eV/Å. Atoms tagged 0 stayed where the potentials put them, and those tagged 2 moved as one body. The undoped stacks' and crystalline oxides' values were calculated beforehand in our DFT code, with the same PAW files. A threshold shift is the vacuum step of a blank, which is the same stack with a layer of HfO₂, less this stack's. The learned potential is poor for open 4f shells, so it melted Y in place of Tb, and only the DFT relaxation tells the two apart. There Tb is trivalent, with its 4f electrons held in the core, so their levels are left out of the gap.", "check_against_measurements": "This method missed its check: for six elements, differences between mean shifts were 0.32 V off, where 0.25 was allowed and predicting no change gives 0.44. That supports a large change's direction, and not its size. The other quantities are unchecked. No measured shift was compared for Ca. No measured shift was compared for Tb.", "limits": "There is no silicon channel, gate metal or fixed charge, and the layer was put at the interface by hand. The potentials have no explicit long-range electrostatics. PET-MAD's energies favour large dipoles more than r²SCAN's do, so it probably exaggerates differences between layers. The slab's free faces can set its gap. The melt's height is fixed by an assumed volume for each oxide, which the added thickness mostly repeats.", "note": "This is one small glass. Its step scatters from glass to glass by 0.6 to 1.2 V, depending on the layer, so only the mean of many is a prediction. A state's shares are as our DFT code divides it among the atoms, and another division would give other shares.", "caution": "Some of these results are doubtful; see the notes after them.", "zero_of_the_shifts": "The blank only adds HfO₂ to HfO₂, which should shift nothing, yet its vacuum step lies 0.26 ± 0.05 V from that of the stack with no layer, for an unknown cause. So the zero of these shifts is unsure by about that much, and those from the blank were mostly more negative than the measured ones.", "threshold_shift_of_all_cells_V": {"mean": -0.544, "standard_error": 0.074, "cells": 127, "mean_from_the_stack_with_no_layer": -0.282}, "r2SCAN": {"vacuum_step_hafnia_less_silica_eV": -1.257, "slab_gap_eV": 4.255, "highest_filled_state_shares": {"O": 0.94, "Si": 0.0, "Hf": 0.05, "Tb": 0.0, "Ca": 0.0}, "lowest_empty_state_shares": {"O": 0.4, "Si": 0.0, "Hf": 0.6, "Tb": 0.0, "Ca": 0.0}, "threshold_shift_V": -0.268, "largest_force_left_eV_per_angstrom": 1.368, "dopants": {"Ca": {"effective_coordination_number": 4.63, "oxygen_bond_angstrom": 2.289, "share_of_its_oxygens_on_Si": 0.45, "share_of_its_oxygens_on_Hf": 0.55}, "Tb": {"effective_coordination_number": 6.19, "oxygen_bond_angstrom": 2.327, "share_of_its_oxygens_on_Si": 0.5, "share_of_its_oxygens_on_Hf": 0.63}}, "Si_O_Si_bridges": 40, "oxygens_on_one_Si": 16, "O_O_bonds": 0}, "structure_from_the_learned_potentials": {"cell_angstrom": [10.5, 10.5, 29.0], "elements": "O Si Si O O O Si O O O O Si O Si Si O Si Si O O O Si Si O O O O O O O O O Si O O O Si Si O O O Si O O O O Si O Si O Si O O O O Si O O Si Si O O Si Si O O Si O Si O O O Hf O O Hf O O Hf O O O Hf Hf Hf O O Hf O O Hf O O Hf O O O Hf O O O O O O Hf Hf O O O O O O O O O O O Hf Hf O O O O O O Hf Hf O O Hf O O Hf Hf Hf O O O O Hf O Hf Hf Hf O Tb Tb O Ca O O O O Tb O Tb Ca O Tb O O Tb O", "tags": "1101111001111010111110111011011110010100000000110000011001111100100100001221221122211221221112221111111221112112122212211121221222112222211112211111111111111111111", "positions_angstrom": [[1.428, 2.488, 9.596], [1.644, 7.987, 9.399], [0.545, 3.571, 8.774], [2.366, 9.043, 10.311], [0.002, 4.648, 9.847], [8.485, 2.957, 11.654], [4.65, 1.284, 11.641], [4.433, 6.752, 5.187], [5.133, 9.379, 5.683], [5.129, 10.273, 12.248], [4.832, 5.473, 9.451], [9.918, 6.033, 10.448], [7.149, 7.996, 16.081], [8.955, 9.348, 6.824], [5.941, 9.869, 13.621], [5.259, 4.156, 5.243], [2.982, 2.741, 15.068], [8.185, 8.252, 14.798], [0.253, 5.472, 16.573], [6.66, 4.619, 12.651], [9.026, 5.5, 11.707], [8.358, 6.497, 8.078], [4.42, 7.311, 14.596], [5.24, 2.446, 12.525], [5.215, 1.311, 10.139], [4.256, 7.725, 7.625], [8.735, 6.68, 9.582], [5.983, 0.611, 14.63], [6.817, 6.023, 8.001], [4.785, 8.934, 14.385], [8.582, 4.09, 14.901], [7.313, 9.052, 13.599], [6.273, 0.661, 9.142], [9.848, 2.943, 7.8], [9.446, 10.3, 8.038], [2.757, 3.792, 11.536], [4.066, 5.213, 5.621], [1.941, 2.468, 11.176], [5.896, 3.523, 7.654], [5.955, 1.586, 5.728], [10.474, 4.151, 5.511], [6.244, 3.152, 6.108], [1.408, 8.662, 7.861], [2.59, 8.597, 5.62], [10.284, 9.016, 5.898], [8.441, 7.936, 7.398], [7.786, 4.412, 11.508], [9.444, 0.736, 10.659], [6.064, 0.06, 6.342], [7.864, 3.404, 5.921], [1.165, 8.214, 6.328], [2.559, 4.74, 5.174], [1.379, 4.453, 7.677], [7.589, 1.604, 8.799], [3.001, 1.198, 11.547], [1.242, 4.994, 6.125], [0.971, 6.608, 6.157], [0.475, 7.272, 10.404], [9.512, 1.752, 11.975], [8.61, 0.396, 9.315], [7.271, 9.964, 9.715], [7.06, 4.352, 10.016], [9.262, 3.897, 6.586], [3.867, 6.323, 8.414], [2.521, 6.614, 9.198], [5.434, 0.229, 7.842], [4.122, 8.143, 6.027], [9.054, 1.246, 13.44], [6.134, 4.733, 8.715], [9.126, 5.378, 7.227], [7.634, 10.082, 6.185], [3.843, 5.244, 7.22], [2.168, 5.102, 19.689], [5.547, 7.699, 22.01], [5.546, 10.422, 21.816], [3.749, 7.682, 18.367], [9.047, 7.698, 22.008], [7.299, 5.212, 23.771], [9.07, 9.882, 19.701], [3.669, 7.337, 16.031], [9.049, 10.422, 21.817], [0.296, 2.772, 23.821], [9.047, 3.92, 23.398], [10.498, 3.994, 15.44], [7.486, 5.67, 15.691], [3.796, 5.213, 23.771], [9.045, 2.448, 22.008], [7.153, 7.714, 18.155], [3.796, 8.021, 23.823], [7.296, 2.771, 23.826], [0.239, 1.962, 18.361], [6.24, 4.124, 16.238], [2.072, 8.7, 18.008], [9.048, 9.169, 23.4], [0.298, 8.021, 23.822], [0.298, 10.463, 23.773], [0.316, 8.895, 19.96], [1.936, 9.979, 19.724], [5.567, 6.184, 14.798], [0.157, 2.203, 16.323], [7.182, 6.48, 20.1], [0.422, 6.081, 19.843], [9.024, 8.394, 18.261], [0.296, 5.213, 23.771], [2.048, 3.919, 23.397], [5.483, 10.299, 19.656], [3.796, 6.426, 20.181], [9.197, 3.18, 18.462], [7.297, 10.462, 23.773], [7.233, 1.09, 19.998], [2.52, 6.045, 17.978], [9.049, 5.172, 21.814], [3.808, 1.151, 20.214], [2.048, 10.422, 21.816], [5.548, 5.173, 21.815], [5.548, 2.448, 22.01], [1.602, 3.268, 19.129], [5.548, 3.919, 23.398], [7.296, 6.584, 22.297], [9.145, 0.598, 18.062], [5.218, 1.224, 18.009], [8.134, 6.009, 17.533], [2.048, 2.447, 22.008], [7.12, 9.092, 19.737], [3.797, 2.772, 23.824], [3.797, 1.332, 22.299], [5.626, 5.218, 19.747], [7.298, 8.021, 23.825], [2.046, 5.173, 21.814], [2.047, 9.169, 23.399], [5.406, 6.354, 18.028], [1.682, 3.509, 14.482], [0.296, 6.583, 22.297], [5.548, 9.169, 23.4], [0.296, 1.333, 22.298], [2.047, 7.699, 22.006], [3.797, 10.463, 23.774], [0.265, 0.957, 20.152], [6.792, 3.773, 19.236], [3.457, 2.268, 18.568], [2.061, 0.826, 18.137], [7.296, 1.333, 22.299], [3.796, 6.584, 22.297], [7.47, 2.182, 18.228], [7.528, 1.751, 16.276], [4.279, 5.054, 16.484], [0.371, 7.263, 17.876], [3.166, 3.089, 16.69], [8.86, 5.035, 19.528], [3.649, 6.925, 13.22], [5.306, 9.049, 17.864], [9.44, 9.114, 15.281], [4.216, 3.707, 14.516], [9.235, 0.696, 15.533], [8.539, 6.764, 14.35], [6.624, 2.829, 14.437], [3.024, 9.082, 12.249], [3.794, 9.077, 19.916], [4.559, 10.467, 16.194], [0.585, 2.191, 12.043], [4.037, 4.065, 19.147], [4.402, 4.697, 12.523], [3.175, 1.147, 14.988]]}, "structure_after_r2SCAN": {"cell_angstrom": [10.5, 10.5, 29.0], "elements": "O Si Si O O O Si O O O O Si O Si Si O Si Si O O O Si Si O O O O O O O O O Si O O O Si Si O O O Si O O O O Si O Si O Si O O O O Si O O Si Si O O Si Si O O Si O Si O O O Hf O O Hf O O Hf O O O Hf Hf Hf O O Hf O O Hf O O Hf O O O Hf O O O O O O Hf Hf O O O O O O O O O O O Hf Hf O O O O O O Hf Hf O O Hf O O Hf Hf Hf O O O O Hf O Hf Hf Hf O Tb Tb O Ca O O O O Tb O Tb Ca O Tb O O Tb O", "tags": "1101111001111010111110111011011110010100000000110000011001111100100100001221221122211221221112221111111221112112122212211121221222112222211112211111111111111111111", "positions_angstrom": [[1.454, 2.477, 9.505], [1.642, 8.002, 9.405], [0.545, 3.571, 8.774], [2.32, 9.076, 10.324], [-0.039, 4.627, 9.84], [8.38, 3.007, 11.814], [4.595, 1.512, 11.426], [4.433, 6.752, 5.187], [5.133, 9.379, 5.683], [5.139, 10.485, 11.899], [4.837, 5.478, 9.475], [9.909, 6.028, 10.428], [6.961, 9.119, 15.868], [8.955, 9.348, 6.824], [6.092, 10.058, 13.17], [5.259, 4.156, 5.243], [3.042, 3.172, 14.777], [8.049, 8.598, 14.687], [-0.289, 5.59, 15.979], [6.548, 4.851, 12.5], [9.037, 5.514, 11.719], [8.358, 6.497, 8.078], [4.537, 7.686, 14.432], [5.056, 2.755, 12.276], [5.204, 1.633, 9.941], [4.256, 7.725, 7.625], [8.704, 6.686, 9.594], [6.499, 0.885, 13.952], [6.817, 6.023, 8.001], [4.912, 9.294, 14.089], [8.27, 4.08, 14.596], [7.384, 9.109, 13.218], [6.269, 0.806, 9.082], [9.848, 2.943, 7.8], [9.446, 10.3, 8.038], [2.653, 3.971, 11.356], [4.066, 5.213, 5.621], [1.894, 2.605, 11.081], [5.896, 3.523, 7.654], [5.955, 1.586, 5.728], [10.474, 4.151, 5.511], [6.244, 3.152, 6.108], [1.408, 8.662, 7.861], [2.59, 8.597, 5.62], [10.284, 9.016, 5.898], [8.441, 7.936, 7.398], [7.747, 4.469, 11.491], [9.439, 0.906, 10.564], [6.064, 0.06, 6.342], [7.864, 3.404, 5.921], [1.165, 8.214, 6.328], [2.559, 4.74, 5.174], [1.379, 4.453, 7.677], [7.605, 1.668, 8.637], [2.956, 1.341, 11.427], [1.242, 4.994, 6.125], [0.971, 6.608, 6.157], [0.47, 7.251, 10.364], [9.504, 1.824, 11.942], [8.599, 0.489, 9.259], [7.235, 10.141, 9.765], [7.104, 4.328, 9.967], [9.262, 3.897, 6.586], [3.867, 6.323, 8.414], [2.556, 6.638, 9.237], [5.434, 0.229, 7.842], [4.122, 8.143, 6.027], [9.274, 1.191, 13.373], [6.134, 4.733, 8.715], [9.126, 5.378, 7.227], [7.634, 10.082, 6.185], [3.843, 5.244, 7.22], [1.703, 5.716, 19.316], [5.045, 8.366, 21.729], [5.043, 11.09, 21.535], [3.264, 8.281, 17.99], [8.544, 8.366, 21.727], [6.796, 5.88, 23.49], [8.663, 10.483, 19.487], [3.524, 7.79, 15.693], [8.547, 11.089, 21.536], [-0.206, 3.439, 23.54], [8.544, 4.587, 23.117], [10.285, 4.06, 14.854], [7.485, 5.679, 15.639], [3.293, 5.881, 23.49], [8.542, 3.116, 21.727], [6.793, 8.329, 17.953], [3.293, 8.689, 23.542], [6.794, 3.438, 23.546], [-0.275, 2.559, 18.068], [6.064, 4.338, 16.351], [1.476, 9.137, 17.807], [8.546, 9.836, 23.119], [-0.205, 8.688, 23.542], [-0.205, 11.131, 23.493], [-0.151, 9.559, 19.974], [1.446, 10.534, 19.459], [5.676, 6.633, 14.946], [-0.277, 2.48, 16.008], [6.731, 7.108, 19.826], [-0.046, 6.619, 19.302], [8.698, 8.937, 18.103], [-0.207, 5.881, 23.49], [1.545, 4.586, 23.117], [5.017, 10.902, 19.42], [3.285, 7.036, 19.85], [8.661, 3.803, 17.982], [6.794, 11.129, 23.493], [6.728, 1.748, 19.755], [2.098, 6.565, 17.54], [8.546, 5.84, 21.533], [3.316, 1.756, 19.947], [1.545, 11.089, 21.536], [5.045, 5.84, 21.534], [5.045, 3.115, 21.73], [1.159, 3.87, 18.76], [5.045, 4.587, 23.117], [6.794, 7.251, 22.017], [8.685, 1.16, 17.824], [4.796, 1.776, 17.837], [7.925, 6.656, 17.299], [1.545, 3.115, 21.728], [6.707, 9.722, 19.48], [3.294, 3.439, 23.543], [3.294, 2.0, 22.018], [5.147, 5.834, 19.491], [6.795, 8.688, 23.544], [1.543, 5.84, 21.534], [1.544, 9.836, 23.118], [5.052, 6.95, 17.797], [1.619, 3.547, 14.133], [-0.207, 7.25, 22.016], [5.045, 9.837, 23.119], [-0.207, 2.0, 22.017], [1.544, 8.367, 21.726], [3.294, 11.13, 23.494], [-0.262, 1.636, 19.884], [6.399, 4.384, 19.237], [2.97, 2.784, 18.254], [1.521, 1.395, 17.905], [6.793, 2.001, 22.019], [3.294, 7.251, 22.016], [6.882, 2.853, 17.984], [6.788, 1.854, 16.154], [4.059, 5.527, 16.356], [-0.176, 7.62, 17.197], [2.92, 3.572, 16.364], [8.41, 5.571, 19.312], [3.889, 7.2, 13.022], [4.957, 9.564, 17.648], [9.427, 9.263, 15.228], [4.119, 4.339, 14.248], [8.739, 0.864, 15.448], [8.295, 7.058, 14.435], [6.217, 3.122, 14.164], [2.995, 9.386, 12.237], [3.322, 9.674, 19.565], [5.243, 10.959, 15.921], [0.517, 2.42, 11.9], [3.643, 4.64, 18.737], [4.32, 5.076, 12.086], [3.825, 1.742, 14.738]]}, "notes_on_the_results": {"known_limit": "Where our DFT code holds a lanthanide's 4f shell in the core, it uses pslibrary's PAW files with an added f projector. That projector was set by agreement with VASP, so a repeat in VASP isn't wholly independent. "}, "run_times": ["melt and quench of 2 cells with the learned potential PET-MAD, 64 runs (163 atoms): 2,043 to 5,479 s each on 4 vCPUs (AMD EPYC, Intel Xeon).", "r²SCAN relaxation in our DFT code, 127 runs (163 atoms): 131 to 1,026 s each on 16 vCPUs (AMD EPYC, Intel Xeon).", "HSE06 single point in our DFT code, 4 runs (163 atoms): 568 to 912 s each on 16 vCPUs (AMD EPYC, Intel Xeon)."]}